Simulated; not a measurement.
{"material": "amorphous Y₀.₈Sr₀.₂O₁.₀₂N₀.₂₅ on GaN", "family": "amorphous insulators on GaN and silicon carbide", "design": {"channel": "GaN", "host": "Y", "guest": "Sr", "share": 0.2, "nitrogen": 0.2}, "what": "one periodic stack of amorphous Y₀.₈Sr₀.₂O₁.₀₂N₀.₂₅ and GaN(0001), with two interfaces", "formula": "Ga120Sr9Y37H18N133O54", "method": "Quenched from the melt with the learned potential PET-MAD, and partly relaxed in r²SCAN with the channel's inner planes held. The barriers use this stack's line-up, HSE06 edges for the channel, and dielectric-dependent PBE0 edges for the vibrating glass. The channel is two mirrored halves, whose backs are capped with hydrogen and face each other across a gap.", "check_against_measurements": {"summary": "Barriers for holes were compared with 18 photoemission values from three groups, mostly of simple oxides on GaN. A change of insulator within one group's values was 0.63 eV off, against 1.03 eV for predicting no change, but among the metal oxides alone it was hardly better than predicting no change. Barriers for electrons failed the same check (1.6 eV off, no better than no change), and oxynitrides, the interface's own dipole and the other properties are unchecked.", "properties": {"barrier for holes": {"bar": "missed, with an error in a change of 0.63 eV, where 0.5 was allowed and predicting no change gives 1.03", "least_change_taken_as_resolved": "0.65 eV"}}, "failed": {"barrier for electrons": "an error in a change of 1.63 eV, against a bar of 0.50 and 1.60 for predicting no change"}}, "known_limit": "Against 12 measured cases on GaN and SiC, ten of this method's conduction edges were within about 0.8 eV, as often high as low. MgO's was about 3 eV too low, and that of an oxide of Al and Ti 1.5 eV too high. So a change in the barrier for electrons between insulators was no better than predicting none.", "caveats": ["By our own rule, a cell is partly crystallised if its cations' strongest Bragg peak is over half a perfect crystal's. Glassy ones have 0.15 to 0.4 of it, and some lie between.", "The hybrid's gaps of these glasses can miss those of real films by about 2 eV either way. Silica's is 9.9 eV against a measured 8.9 (Afanas'ev and Stesmans, 2000), and MgO's barriers on GaN are 2.3 eV for holes and 0.1 for electrons, against a measured 1.2 and 2.8 (Supardan and colleagues, 2019)."], "quench_ps": 13.8, "partly_crystallised": false, "strongest_bragg_peak_of_the_cations": 0.362, "barriers_ev": {"electrons": 0.874, "holes": -0.425}, "r2scan_gap_at_one_k_point_ev": 1.05, "largest_force_left_ev_angstrom": 0.069, "structure_from_learned_potential": {"lattice_angstrom": [[9.567, 5.524, 0.0], [-9.567, 5.524, 0.0], [0.0, 0.0, 48.276]], "sites_fractional": [["Ga", 0.004, 0.5054, 0.5826], ["Ga", 0.166, 0.8301, 0.581], ["Ga", 0.0117, 0.9988, 0.5817], ["Ga", 0.1631, 0.3305, 0.5824], ["Ga", 0.3401, 0.6694, 0.5839], ["Ga", 0.3507, 0.1656, 0.5814], ["Ga", 0.4967, 0.5017, 0.5821], ["Ga", 0.6701, 0.8437, 0.5818], ["Ga", 0.4914, 0.0165, 0.5809], ["Ga", 0.662, 0.3255, 0.5745], ["Ga", 0.8198, 0.6592, 0.581], ["Ga", 0.8357, 0.1668, 0.5819], ["N", 0.1716, 0.6665, 0.5687], ["N", 0.3228, 0.9937, 0.5651], ["N", 0.1781, 0.1691, 0.5696], ["N", 0.3306, 0.4994, 0.5689], ["N", 0.5008, 0.845, 0.5702], ["N", 0.5024, 0.3399, 0.5668], ["N", 0.6598, 0.6703, 0.5681], ["N", 0.8437, 0.0041, 0.5687], ["N", 0.6698, 0.1637, 0.5665], ["N", 0.8316, 0.497, 0.5685], ["N", 0.9942, 0.8237, 0.5686], ["N", 0.9987, 0.3355, 0.5686], ["Ga", 0.1681, 0.6669, 0.528], ["Ga", 0.3317, 0.9988, 0.526], ["Ga", 0.1684, 0.1672, 0.5282], ["Ga", 0.3326, 0.5001, 0.5281], ["Ga", 0.4995, 0.8345, 0.5285], ["Ga", 0.4984, 0.3344, 0.5263], ["Ga", 0.6654, 0.6671, 0.5276], ["Ga", 0.8349, 0.0004, 0.5278], ["Ga", 0.6674, 0.1645, 0.5261], ["Ga", 0.8352, 0.5012, 0.527], ["Ga", 0.9998, 0.8324, 0.5277], ["Ga", 1.0, 0.3338, 0.5279], ["N", 0.0, 0.5, 0.5141], ["N", 0.1667, 0.8333, 0.5141], ["N", 0.0, 0.0, 0.5141], ["N", 0.1667, 0.3333, 0.5141], ["N", 0.3333, 0.6667, 0.5141], ["N", 0.3333, 0.1667, 0.5141], ["N", 0.5, 0.5, 0.5141], ["N", 0.6667, 0.8333, 0.5141], ["N", 0.5, 0.0, 0.5141], ["N", 0.6667, 0.3333, 0.5141], ["N", 0.8333, 0.6667, 0.5141], ["N", 0.8333, 0.1667, 0.5141], ["Ga", 0.0, 0.5, 0.4736], ["Ga", 0.1667, 0.8333, 0.4736], ["Ga", 0.0, 0.0, 0.4736], ["Ga", 0.1667, 0.3333, 0.4736], ["Ga", 0.3333, 0.6667, 0.4736], ["Ga", 0.3333, 0.1667, 0.4736], ["Ga", 0.5, 0.5, 0.4736], ["Ga", 0.6667, 0.8333, 0.4736], ["Ga", 0.5, 0.0, 0.4736], ["Ga", 0.6667, 0.3333, 0.4736], ["Ga", 0.8333, 0.6667, 0.4736], ["Ga", 0.8333, 0.1667, 0.4736], ["N", 0.1667, 0.6667, 0.4603], ["N", 0.3333, 1.0, 0.4603], ["N", 0.1667, 0.1667, 0.4603], ["N", 0.3333, 0.5, 0.4603], ["N", 0.5, 0.8333, 0.4603], ["N", 0.5, 0.3333, 0.4603], ["N", 0.6667, 0.6667, 0.4603], ["N", 0.8333, 1.0, 0.4603], ["N", 0.6667, 0.1667, 0.4603], ["N", 0.8333, 0.5, 0.4603], ["N", 0.0, 0.8333, 0.4603], ["N", 1.0, 0.3333, 0.4603], ["Ga", 0.1667, 0.6667, 0.4198], ["Ga", 0.3333, 1.0, 0.4198], ["Ga", 0.1667, 0.1667, 0.4198], ["Ga", 0.3333, 0.5, 0.4198], ["Ga", 0.5, 0.8333, 0.4198], ["Ga", 0.5, 0.3333, 0.4198], ["Ga", 0.6667, 0.6667, 0.4198], ["Ga", 0.8333, 1.0, 0.4198], ["Ga", 0.6667, 0.1667, 0.4198], ["Ga", 0.8333, 0.5, 0.4198], ["Ga", 0.0, 0.8333, 0.4198], ["Ga", 1.0, 0.3333, 0.4198], ["N", 0.0, 0.5, 0.4065], ["N", 0.1667, 0.8333, 0.4065], ["N", 0.0, 0.0, 0.4065], ["N", 0.1667, 0.3333, 0.4065], ["N", 0.3333, 0.6667, 0.4065], ["N", 0.3333, 0.1667, 0.4065], ["N", 0.5, 0.5, 0.4065], ["N", 0.6667, 0.8333, 0.4065], ["N", 0.5, 0.0, 0.4065], ["N", 0.6667, 0.3333, 0.4065], ["N", 0.8333, 0.6667, 0.4065], ["N", 0.8333, 0.1667, 0.4065], ["Ga", 0.0, 0.5, 0.366], ["Ga", 0.1667, 0.8333, 0.366], ["Ga", 0.0, 0.0, 0.366], ["Ga", 0.1667, 0.3333, 0.366], ["Ga", 0.3333, 0.6667, 0.366], ["Ga", 0.3333, 0.1667, 0.366], ["Ga", 0.5, 0.5, 0.366], ["Ga", 0.6667, 0.8333, 0.366], ["Ga", 0.5, 0.0, 0.366], ["Ga", 0.6667, 0.3333, 0.366], ["Ga", 0.8333, 0.6667, 0.366], ["Ga", 0.8333, 0.1667, 0.366], ["N", 0.1667, 0.6667, 0.3527], ["N", 0.3333, 1.0, 0.3527], ["N", 0.1667, 0.1667, 0.3527], ["N", 0.3333, 0.5, 0.3527], ["N", 0.5, 0.8333, 0.3527], ["N", 0.5, 0.3333, 0.3527], ["N", 0.6667, 0.6667, 0.3527], ["N", 0.8333, 1.0, 0.3527], ["N", 0.6667, 0.1667, 0.3527], ["N", 0.8333, 0.5, 0.3527], ["N", 0.0, 0.8333, 0.3527], ["N", 1.0, 0.3333, 0.3527], ["H", 0.3333, 1.0, 0.3316], ["H", 0.1667, 0.1667, 0.3316], ["H", 0.3333, 0.5, 0.3316], ["H", 0.5, 0.8333, 0.3316], ["H", 0.6667, 0.6667, 0.3316], ["H", 0.6667, 0.1667, 0.3316], ["H", 0.8333, 0.5, 0.3316], ["H", 0.0, 0.8333, 0.3316], ["H", 1.0, 0.3333, 0.3316], ["Ga", 0.9902, 0.4962, 0.9997], ["Ga", 0.1688, 0.826, 0.9989], ["Ga", 0.027, 0.0127, 0.999], ["Ga", 0.1671, 0.3479, 0.9994], ["Ga", 0.3358, 0.6701, 0.0094], ["Ga", 0.3118, 0.1583, 0.9988], ["Ga", 0.4982, 0.4931, 0.999], ["Ga", 0.6596, 0.8284, 0.9974], ["Ga", 0.4973, 0.0082, 0.9993], ["Ga", 0.6653, 0.3329, 0.0068], ["Ga", 0.8367, 0.6808, 0.9981], ["Ga", 0.8351, 0.1545, 0.9982], ["N", 0.1615, 0.6585, 0.0143], ["N", 0.3282, 0.9988, 0.013], ["N", 0.1674, 0.1852, 0.0158], ["N", 0.3391, 0.504, 0.0144], ["N", 0.501, 0.8425, 0.0138], ["N", 0.4913, 0.3221, 0.0128], ["N", 0.6628, 0.6639, 0.0119], ["N", 0.8378, 0.9892, 0.0115], ["N", 0.6717, 0.1667, 0.0127], ["N", 0.8282, 0.5068, 0.0134], ["N", 0.0081, 0.8364, 0.0128], ["N", 0.9924, 0.3305, 0.0124], ["Ga", 0.1639, 0.6661, 0.055], ["Ga", 0.3324, 0.9999, 0.0534], ["Ga", 0.1663, 0.1684, 0.0547], ["Ga", 0.3335, 0.4974, 0.0549], ["Ga", 0.5033, 0.837, 0.0547], ["Ga", 0.4967, 0.3314, 0.0541], ["Ga", 0.6666, 0.6666, 0.0528], ["Ga", 0.8348, 0.9982, 0.0526], ["Ga", 0.668, 0.1652, 0.0541], ["Ga", 0.8342, 0.5029, 0.0543], ["Ga", 0.0011, 0.8342, 0.0533], ["Ga", 0.9991, 0.3322, 0.0531], ["N", 0.0, 0.5, 0.0671], ["N", 0.1667, 0.8333, 0.0671], ["N", 0.0, 0.0, 0.0671], ["N", 0.1667, 0.3333, 0.0671], ["N", 0.3333, 0.6667, 0.0671], ["N", 0.3333, 0.1667, 0.0671], ["N", 0.5, 0.5, 0.0671], ["N", 0.6667, 0.8333, 0.0671], ["N", 0.5, 0.0, 0.0671], ["N", 0.6667, 0.3333, 0.0671], ["N", 0.8333, 0.6667, 0.0671], ["N", 0.8333, 0.1667, 0.0671], ["Ga", 0.0, 0.5, 0.1076], ["Ga", 0.1667, 0.8333, 0.1076], ["Ga", 0.0, 0.0, 0.1076], ["Ga", 0.1667, 0.3333, 0.1076], ["Ga", 0.3333, 0.6667, 0.1076], ["Ga", 0.3333, 0.1667, 0.1076], ["Ga", 0.5, 0.5, 0.1076], ["Ga", 0.6667, 0.8333, 0.1076], ["Ga", 0.5, 0.0, 0.1076], ["Ga", 0.6667, 0.3333, 0.1076], ["Ga", 0.8333, 0.6667, 0.1076], ["Ga", 0.8333, 0.1667, 0.1076], ["N", 0.1667, 0.6667, 0.1209], ["N", 0.3333, 1.0, 0.1209], ["N", 0.1667, 0.1667, 0.1209], ["N", 0.3333, 0.5, 0.1209], ["N", 0.5, 0.8333, 0.1209], ["N", 0.5, 0.3333, 0.1209], ["N", 0.6667, 0.6667, 0.1209], ["N", 0.8333, 1.0, 0.1209], ["N", 0.6667, 0.1667, 0.1209], ["N", 0.8333, 0.5, 0.1209], ["N", 0.0, 0.8333, 0.1209], ["N", 1.0, 0.3333, 0.1209], ["Ga", 0.1667, 0.6667, 0.1614], ["Ga", 0.3333, 1.0, 0.1614], ["Ga", 0.1667, 0.1667, 0.1614], ["Ga", 0.3333, 0.5, 0.1614], ["Ga", 0.5, 0.8333, 0.1614], ["Ga", 0.5, 0.3333, 0.1614], ["Ga", 0.6667, 0.6667, 0.1614], ["Ga", 0.8333, 1.0, 0.1614], ["Ga", 0.6667, 0.1667, 0.1614], ["Ga", 0.8333, 0.5, 0.1614], ["Ga", 0.0, 0.8333, 0.1614], ["Ga", 1.0, 0.3333, 0.1614], ["N", 0.0, 0.5, 0.1747], ["N", 0.1667, 0.8333, 0.1747], ["N", 0.0, 0.0, 0.1747], ["N", 0.1667, 0.3333, 0.1747], ["N", 0.3333, 0.6667, 0.1747], ["N", 0.3333, 0.1667, 0.1747], ["N", 0.5, 0.5, 0.1747], ["N", 0.6667, 0.8333, 0.1747], ["N", 0.5, 0.0, 0.1747], ["N", 0.6667, 0.3333, 0.1747], ["N", 0.8333, 0.6667, 0.1747], ["N", 0.8333, 0.1667, 0.1747], ["Ga", 0.0, 0.5, 0.2152], ["Ga", 0.1667, 0.8333, 0.2152], ["Ga", 0.0, 0.0, 0.2152], ["Ga", 0.1667, 0.3333, 0.2152], ["Ga", 0.3333, 0.6667, 0.2152], ["Ga", 0.3333, 0.1667, 0.2152], ["Ga", 0.5, 0.5, 0.2152], ["Ga", 0.6667, 0.8333, 0.2152], ["Ga", 0.5, 0.0, 0.2152], ["Ga", 0.6667, 0.3333, 0.2152], ["Ga", 0.8333, 0.6667, 0.2152], ["Ga", 0.8333, 0.1667, 0.2152], ["N", 0.1667, 0.6667, 0.2285], ["N", 0.3333, 1.0, 0.2285], ["N", 0.1667, 0.1667, 0.2285], ["N", 0.3333, 0.5, 0.2285], ["N", 0.5, 0.8333, 0.2285], ["N", 0.5, 0.3333, 0.2285], ["N", 0.6667, 0.6667, 0.2285], ["N", 0.8333, 1.0, 0.2285], ["N", 0.6667, 0.1667, 0.2285], ["N", 0.8333, 0.5, 0.2285], ["N", 0.0, 0.8333, 0.2285], ["N", 1.0, 0.3333, 0.2285], ["H", 0.3333, 1.0, 0.2496], ["H", 0.1667, 0.1667, 0.2496], ["H", 0.3333, 0.5, 0.2496], ["H", 0.5, 0.8333, 0.2496], ["H", 0.6667, 0.6667, 0.2496], ["H", 0.6667, 0.1667, 0.2496], ["H", 0.8333, 0.5, 0.2496], ["H", 0.0, 0.8333, 0.2496], ["H", 1.0, 0.3333, 0.2496], ["O", 0.8584, 0.7341, 0.9607], ["Y", 0.7641, 0.6068, 0.7677], ["Y", 0.8454, 0.502, 0.6989], ["O", 0.4785, 0.449, 0.9623], ["Y", 0.49, 0.4456, 0.8321], ["O", 0.9026, 0.0632, 0.7935], ["Sr", 0.954, 0.3228, 0.9343], ["N", 0.6092, 0.7291, 0.742], ["O", 0.0398, 0.9866, 0.6198], ["O", 0.9921, 0.0473, 0.8547], ["N", 0.0252, 0.3686, 0.84], ["O", 0.3629, 0.6656, 0.6224], ["O", 0.1912, 0.7852, 0.962], ["Sr", 0.6245, 0.3756, 0.6401], ["Y", 0.1401, 0.8887, 0.8206], ["O", 0.646, 0.3996, 0.7336], ["O", 0.4879, 0.4845, 0.6208], ["O", 0.7152, 0.8929, 0.903], ["Sr", 0.9542, 0.9821, 0.9332], ["N", 0.9383, 0.7918, 0.7909], ["O", 0.2094, 0.5457, 0.7682], ["Y", 0.8184, 0.1477, 0.7026], ["N", 0.9295, 0.3851, 0.7251], ["Sr", 0.6358, 0.6323, 0.9328], ["N", 0.2058, 0.1055, 0.8001], ["N", 0.352, 0.2701, 0.672], ["O", 0.0137, 0.5339, 0.6209], ["O", 0.0291, 0.6691, 0.6747], ["Y", 0.9672, 0.3486, 0.6456], ["Y", 0.0974, 0.2103, 0.8201], ["O", 0.9086, 0.6967, 0.7283], ["O", 0.6144, 0.1766, 0.7956], ["Y", 0.2084, 0.1035, 0.8771], ["O", 0.0986, 0.2331, 0.9085], ["N", 0.6762, 0.9317, 0.6823], ["O", 0.1637, 0.4906, 0.6704], ["O", 0.3611, 0.1866, 0.9131], ["Y", 0.2173, 0.7849, 0.8797], ["O", 0.324, 0.4735, 0.811], ["Sr", 0.5933, 0.2503, 0.8884], ["O", 0.2613, 0.7983, 0.8057], ["N", 0.4692, 0.1376, 0.612], ["Sr", 0.5796, 0.0056, 0.6431], ["O", 0.3024, 0.3862, 0.7307], ["O", 0.953, 0.4966, 0.9632], ["O", 0.619, 0.9085, 0.8451], ["O", 0.3399, 0.911, 0.668], ["O", 0.029, 0.7293, 0.8545], ["O", 0.1301, 0.313, 0.6201], ["Y", 0.892, 0.0216, 0.6434], ["Y", 0.969, 0.7617, 0.6409], ["Y", 0.8076, 0.611, 0.8667], ["Y", 0.7991, 0.3385, 0.8233], ["Y", 0.4951, 0.4356, 0.7034], ["N", 0.3249, 0.9993, 0.8573], ["Y", 0.7434, 0.9655, 0.7602], ["O", 0.4005, 0.8426, 0.9141], ["Y", 0.4982, 0.0086, 0.8287], ["O", 0.4961, 0.0402, 0.9619], ["Y", 0.9792, 0.6598, 0.9351], ["O", 0.2625, 0.7141, 0.7186], ["O", 0.1137, 0.8821, 0.9108], ["O", 0.6854, 0.8672, 0.6198], ["Y", 0.2973, 0.9945, 0.9398], ["Y", 0.2905, 0.6453, 0.9383], ["O", 0.1074, 0.966, 0.6756], ["N", 0.9139, 0.0213, 0.7296], ["Y", 0.3025, 0.4229, 0.6482], ["Y", 0.1824, 0.8563, 0.7033], ["Y", 0.5223, 0.74, 0.8754], ["Sr", 0.0917, 0.6773, 0.7626], ["Y", 0.2773, 0.0543, 0.6448], ["O", 0.1174, 0.5778, 0.9107], ["O", 0.4605, 0.6003, 0.6805], ["Y", 0.6271, 0.9812, 0.9354], ["O", 0.8575, 0.4749, 0.7846], ["N", 0.2133, 0.0254, 0.7337], ["Y", 0.4931, 0.7817, 0.7066], ["O", 0.5922, 0.7959, 0.9614], ["O", 0.7439, 0.1664, 0.9075], ["Y", 0.4022, 0.5322, 0.7671], ["O", 0.6717, 0.0838, 0.739], ["O", 0.8202, 0.1605, 0.6205], ["N", 0.1775, 0.0813, 0.9662], ["O", 0.3732, 0.5391, 0.9117], ["Y", 0.1542, 0.1449, 0.7028], ["O", 0.6839, 0.5411, 0.678], ["O", 0.6813, 0.1663, 0.8519], ["Y", 0.2923, 0.3202, 0.9367], ["Y", 0.8108, 0.8159, 0.7073], ["Y", 0.0456, 0.9922, 0.7655], ["Y", 0.1994, 0.5701, 0.8164], ["Y", 0.1572, 0.481, 0.7185], ["O", 0.9976, 0.1902, 0.6747], ["Y", 0.2145, 0.6892, 0.6475], ["O", 0.1867, 0.4131, 0.9628], ["O", 0.1792, 0.8385, 0.6198], ["O", 0.5536, 0.4777, 0.7875], ["Y", 0.6248, 0.6849, 0.6458], ["Y", 0.8018, 0.0843, 0.8716], ["O", 0.8303, 0.1104, 0.961], ["Sr", 0.8037, 0.8591, 0.825], ["O", 0.8348, 0.8196, 0.6623], ["O", 0.2986, 0.6486, 0.8595], ["N", 0.628, 0.6411, 0.8556], ["O", 0.7878, 0.5519, 0.9091], ["Sr", 0.4069, 0.187, 0.7679], ["O", 0.2852, 0.311, 0.8583], ["O", 0.7797, 0.6268, 0.6187], ["Y", 0.1844, 0.4253, 0.8774], ["O", 0.6798, 0.413, 0.8472], ["O", 0.7788, 0.3056, 0.6701], ["Y", 0.7482, 0.2986, 0.7549]]}, "structure_after_r2scan": {"lattice_angstrom": [[9.567, 5.524, 0.0], [-9.567, 5.524, 0.0], [0.0, 0.0, 48.276]], "sites_fractional": [["Ga", 0.0034, 0.5043, 0.5828], ["Ga", 0.168, 0.8301, 0.5812], ["Ga", 0.0121, 0.9976, 0.5814], ["Ga", 0.1648, 0.3311, 0.5824], ["Ga", 0.3394, 0.6678, 0.5837], ["Ga", 0.351, 0.1673, 0.5805], ["Ga", 0.4983, 0.5024, 0.5821], ["Ga", 0.6719, 0.8434, 0.5817], ["Ga", 0.4944, 0.0152, 0.5804], ["Ga", 0.6536, 0.3159, 0.5782], ["Ga", 0.8208, 0.6573, 0.5813], ["Ga", 0.8382, 0.1671, 0.5817], ["N", 0.1715, 0.666, 0.5685], ["N", 0.3247, 0.9941, 0.5653], ["N", 0.1777, 0.1686, 0.5692], ["N", 0.3319, 0.4994, 0.5686], ["N", 0.5013, 0.843, 0.57], ["N", 0.5026, 0.3408, 0.5664], ["N", 0.662, 0.6705, 0.568], ["N", 0.8452, 0.004, 0.5683], ["N", 0.6719, 0.1624, 0.5663], ["N", 0.8274, 0.4912, 0.5694], ["N", 0.9958, 0.8224, 0.5685], ["N", 0.0008, 0.336, 0.5685], ["Ga", 0.168, 0.6667, 0.5281], ["Ga", 0.3318, 0.9988, 0.5261], ["Ga", 0.1685, 0.1675, 0.5282], ["Ga", 0.3329, 0.5, 0.5282], ["Ga", 0.4996, 0.8344, 0.5286], ["Ga", 0.4997, 0.335, 0.5265], ["Ga", 0.6657, 0.6671, 0.5278], ["Ga", 0.8351, 0.0007, 0.5279], ["Ga", 0.6679, 0.1656, 0.5264], ["Ga", 0.8334, 0.4991, 0.528], ["Ga", 0.9997, 0.8318, 0.5279], ["Ga", 0.0002, 0.334, 0.5281], ["N", 0.0, 0.5, 0.5141], ["N", 0.1667, 0.8333, 0.5141], ["N", 0.0, 0.0, 0.5141], ["N", 0.1667, 0.3333, 0.5141], ["N", 0.3333, 0.6667, 0.5141], ["N", 0.3333, 0.1667, 0.5141], ["N", 0.5, 0.5, 0.5141], ["N", 0.6667, 0.8333, 0.5141], ["N", 0.5, 0.0, 0.5141], ["N", 0.6667, 0.3333, 0.5141], ["N", 0.8333, 0.6667, 0.5141], ["N", 0.8333, 0.1667, 0.5141], ["Ga", 0.0, 0.5, 0.4736], ["Ga", 0.1667, 0.8333, 0.4736], ["Ga", 0.0, 0.0, 0.4736], ["Ga", 0.1667, 0.3333, 0.4736], ["Ga", 0.3333, 0.6667, 0.4736], ["Ga", 0.3333, 0.1667, 0.4736], ["Ga", 0.5, 0.5, 0.4736], ["Ga", 0.6667, 0.8333, 0.4736], ["Ga", 0.5, 0.0, 0.4736], ["Ga", 0.6667, 0.3333, 0.4736], ["Ga", 0.8333, 0.6667, 0.4736], ["Ga", 0.8333, 0.1667, 0.4736], ["N", 0.1667, 0.6667, 0.4603], ["N", 0.3333, 1.0, 0.4603], ["N", 0.1667, 0.1667, 0.4603], ["N", 0.3333, 0.5, 0.4603], ["N", 0.5, 0.8333, 0.4603], ["N", 0.5, 0.3333, 0.4603], ["N", 0.6667, 0.6667, 0.4603], ["N", 0.8333, 1.0, 0.4603], ["N", 0.6667, 0.1667, 0.4603], ["N", 0.8333, 0.5, 0.4603], ["N", 0.0, 0.8333, 0.4603], ["N", 1.0, 0.3333, 0.4603], ["Ga", 0.1667, 0.6667, 0.4198], ["Ga", 0.3333, 1.0, 0.4198], ["Ga", 0.1667, 0.1667, 0.4198], ["Ga", 0.3333, 0.5, 0.4198], ["Ga", 0.5, 0.8333, 0.4198], ["Ga", 0.5, 0.3333, 0.4198], ["Ga", 0.6667, 0.6667, 0.4198], ["Ga", 0.8333, 1.0, 0.4198], ["Ga", 0.6667, 0.1667, 0.4198], ["Ga", 0.8333, 0.5, 0.4198], ["Ga", 0.0, 0.8333, 0.4198], ["Ga", 1.0, 0.3333, 0.4198], ["N", 0.0, 0.5, 0.4065], ["N", 0.1667, 0.8333, 0.4065], ["N", 0.0, 0.0, 0.4065], ["N", 0.1667, 0.3333, 0.4065], ["N", 0.3333, 0.6667, 0.4065], ["N", 0.3333, 0.1667, 0.4065], ["N", 0.5, 0.5, 0.4065], ["N", 0.6667, 0.8333, 0.4065], ["N", 0.5, 0.0, 0.4065], ["N", 0.6667, 0.3333, 0.4065], ["N", 0.8333, 0.6667, 0.4065], ["N", 0.8333, 0.1667, 0.4065], ["Ga", 0.0, 0.5, 0.366], ["Ga", 0.1667, 0.8333, 0.366], ["Ga", 0.0, 0.0, 0.366], ["Ga", 0.1667, 0.3333, 0.366], ["Ga", 0.3333, 0.6667, 0.366], ["Ga", 0.3333, 0.1667, 0.366], ["Ga", 0.5, 0.5, 0.366], ["Ga", 0.6667, 0.8333, 0.366], ["Ga", 0.5, 0.0, 0.366], ["Ga", 0.6667, 0.3333, 0.366], ["Ga", 0.8333, 0.6667, 0.366], ["Ga", 0.8333, 0.1667, 0.366], ["N", 0.1667, 0.6667, 0.3527], ["N", 0.3333, 1.0, 0.3527], ["N", 0.1667, 0.1667, 0.3527], ["N", 0.3333, 0.5, 0.3527], ["N", 0.5, 0.8333, 0.3527], ["N", 0.5, 0.3333, 0.3527], ["N", 0.6667, 0.6667, 0.3527], ["N", 0.8333, 1.0, 0.3527], ["N", 0.6667, 0.1667, 0.3527], ["N", 0.8333, 0.5, 0.3527], ["N", 0.0, 0.8333, 0.3527], ["N", 1.0, 0.3333, 0.3527], ["H", 0.3333, 1.0, 0.3316], ["H", 0.1667, 0.1667, 0.3316], ["H", 0.3333, 0.5, 0.3316], ["H", 0.5, 0.8333, 0.3316], ["H", 0.6667, 0.6667, 0.3316], ["H", 0.6667, 0.1667, 0.3316], ["H", 0.8333, 0.5, 0.3316], ["H", 0.0, 0.8333, 0.3316], ["H", 1.0, 0.3333, 0.3316], ["Ga", 0.9904, 0.4961, 0.9993], ["Ga", 0.1695, 0.8264, 0.9986], ["Ga", 0.0272, 0.0124, 0.9981], ["Ga", 0.1674, 0.348, 0.9988], ["Ga", 0.3364, 0.6706, 0.0086], ["Ga", 0.3113, 0.1579, 0.9981], ["Ga", 0.4984, 0.4935, 0.9983], ["Ga", 0.6578, 0.8278, 0.9971], ["Ga", 0.4973, 0.0095, 0.9992], ["Ga", 0.6658, 0.3336, 0.0059], ["Ga", 0.8368, 0.6815, 0.9977], ["Ga", 0.8352, 0.1549, 0.9979], ["N", 0.1619, 0.6586, 0.0142], ["N", 0.3281, 0.9993, 0.0131], ["N", 0.1672, 0.1847, 0.0154], ["N", 0.3393, 0.5043, 0.0141], ["N", 0.5008, 0.8434, 0.0138], ["N", 0.4917, 0.3226, 0.0125], ["N", 0.6627, 0.6643, 0.0118], ["N", 0.8373, 0.9891, 0.0112], ["N", 0.6723, 0.1678, 0.0127], ["N", 0.8286, 0.5074, 0.0132], ["N", 0.0086, 0.8368, 0.0126], ["N", 0.9932, 0.3307, 0.0123], ["Ga", 0.164, 0.6661, 0.0546], ["Ga", 0.3322, 0.0, 0.0532], ["Ga", 0.1662, 0.1685, 0.0544], ["Ga", 0.3336, 0.4976, 0.0545], ["Ga", 0.503, 0.8371, 0.0544], ["Ga", 0.4967, 0.3312, 0.0536], ["Ga", 0.6665, 0.6666, 0.0525], ["Ga", 0.8348, 0.9979, 0.0522], ["Ga", 0.6682, 0.1655, 0.0538], ["Ga", 0.834, 0.503, 0.0539], ["Ga", 0.0012, 0.8343, 0.053], ["Ga", 0.9991, 0.3321, 0.0529], ["N", 0.0, 0.5, 0.0671], ["N", 0.1667, 0.8333, 0.0671], ["N", 0.0, 0.0, 0.0671], ["N", 0.1667, 0.3333, 0.0671], ["N", 0.3333, 0.6667, 0.0671], ["N", 0.3333, 0.1667, 0.0671], ["N", 0.5, 0.5, 0.0671], ["N", 0.6667, 0.8333, 0.0671], ["N", 0.5, 0.0, 0.0671], ["N", 0.6667, 0.3333, 0.0671], ["N", 0.8333, 0.6667, 0.0671], ["N", 0.8333, 0.1667, 0.0671], ["Ga", 0.0, 0.5, 0.1076], ["Ga", 0.1667, 0.8333, 0.1076], ["Ga", 0.0, 0.0, 0.1076], ["Ga", 0.1667, 0.3333, 0.1076], ["Ga", 0.3333, 0.6667, 0.1076], ["Ga", 0.3333, 0.1667, 0.1076], ["Ga", 0.5, 0.5, 0.1076], ["Ga", 0.6667, 0.8333, 0.1076], ["Ga", 0.5, 0.0, 0.1076], ["Ga", 0.6667, 0.3333, 0.1076], ["Ga", 0.8333, 0.6667, 0.1076], ["Ga", 0.8333, 0.1667, 0.1076], ["N", 0.1667, 0.6667, 0.1209], ["N", 0.3333, 1.0, 0.1209], ["N", 0.1667, 0.1667, 0.1209], ["N", 0.3333, 0.5, 0.1209], ["N", 0.5, 0.8333, 0.1209], ["N", 0.5, 0.3333, 0.1209], ["N", 0.6667, 0.6667, 0.1209], ["N", 0.8333, 1.0, 0.1209], ["N", 0.6667, 0.1667, 0.1209], ["N", 0.8333, 0.5, 0.1209], ["N", 0.0, 0.8333, 0.1209], ["N", 1.0, 0.3333, 0.1209], ["Ga", 0.1667, 0.6667, 0.1614], ["Ga", 0.3333, 1.0, 0.1614], ["Ga", 0.1667, 0.1667, 0.1614], ["Ga", 0.3333, 0.5, 0.1614], ["Ga", 0.5, 0.8333, 0.1614], ["Ga", 0.5, 0.3333, 0.1614], ["Ga", 0.6667, 0.6667, 0.1614], ["Ga", 0.8333, 1.0, 0.1614], ["Ga", 0.6667, 0.1667, 0.1614], ["Ga", 0.8333, 0.5, 0.1614], ["Ga", 0.0, 0.8333, 0.1614], ["Ga", 1.0, 0.3333, 0.1614], ["N", 0.0, 0.5, 0.1747], ["N", 0.1667, 0.8333, 0.1747], ["N", 0.0, 0.0, 0.1747], ["N", 0.1667, 0.3333, 0.1747], ["N", 0.3333, 0.6667, 0.1747], ["N", 0.3333, 0.1667, 0.1747], ["N", 0.5, 0.5, 0.1747], ["N", 0.6667, 0.8333, 0.1747], ["N", 0.5, 0.0, 0.1747], ["N", 0.6667, 0.3333, 0.1747], ["N", 0.8333, 0.6667, 0.1747], ["N", 0.8333, 0.1667, 0.1747], ["Ga", 0.0, 0.5, 0.2152], ["Ga", 0.1667, 0.8333, 0.2152], ["Ga", 0.0, 0.0, 0.2152], ["Ga", 0.1667, 0.3333, 0.2152], ["Ga", 0.3333, 0.6667, 0.2152], ["Ga", 0.3333, 0.1667, 0.2152], ["Ga", 0.5, 0.5, 0.2152], ["Ga", 0.6667, 0.8333, 0.2152], ["Ga", 0.5, 0.0, 0.2152], ["Ga", 0.6667, 0.3333, 0.2152], ["Ga", 0.8333, 0.6667, 0.2152], ["Ga", 0.8333, 0.1667, 0.2152], ["N", 0.1667, 0.6667, 0.2285], ["N", 0.3333, 1.0, 0.2285], ["N", 0.1667, 0.1667, 0.2285], ["N", 0.3333, 0.5, 0.2285], ["N", 0.5, 0.8333, 0.2285], ["N", 0.5, 0.3333, 0.2285], ["N", 0.6667, 0.6667, 0.2285], ["N", 0.8333, 1.0, 0.2285], ["N", 0.6667, 0.1667, 0.2285], ["N", 0.8333, 0.5, 0.2285], ["N", 0.0, 0.8333, 0.2285], ["N", 1.0, 0.3333, 0.2285], ["H", 0.3333, 1.0, 0.2496], ["H", 0.1667, 0.1667, 0.2496], ["H", 0.3333, 0.5, 0.2496], ["H", 0.5, 0.8333, 0.2496], ["H", 0.6667, 0.6667, 0.2496], ["H", 0.6667, 0.1667, 0.2496], ["H", 0.8333, 0.5, 0.2496], ["H", 0.0, 0.8333, 0.2496], ["H", 1.0, 0.3333, 0.2496], ["O", 0.8587, 0.7344, 0.9605], ["Y", 0.7649, 0.5975, 0.7671], ["Y", 0.8503, 0.5002, 0.699], ["O", 0.481, 0.45, 0.9617], ["Y", 0.4989, 0.4559, 0.8311], ["O", 0.8911, 0.0528, 0.7936], ["Sr", 0.9527, 0.3222, 0.9335], ["N", 0.6108, 0.7234, 0.7404], ["O", 0.0429, 0.9871, 0.619], ["O", 0.9847, 0.048, 0.8549], ["N", 0.0391, 0.3796, 0.8369], ["O", 0.3609, 0.6628, 0.6217], ["O", 0.1933, 0.787, 0.9621], ["Sr", 0.629, 0.3824, 0.6415], ["Y", 0.1419, 0.8894, 0.8197], ["O", 0.6545, 0.3997, 0.7317], ["O", 0.4939, 0.4907, 0.6205], ["O", 0.7093, 0.8885, 0.9038], ["Sr", 0.9628, 0.9844, 0.9313], ["N", 0.9373, 0.7851, 0.7904], ["O", 0.2152, 0.5374, 0.7688], ["Y", 0.8258, 0.1401, 0.7033], ["N", 0.9316, 0.3783, 0.7242], ["Sr", 0.639, 0.6344, 0.9318], ["N", 0.1965, 0.1047, 0.8002], ["N", 0.3639, 0.273, 0.6711], ["O", 0.0196, 0.5353, 0.6209], ["O", 0.0351, 0.6716, 0.6747], ["Y", 0.9731, 0.3514, 0.6463], ["Y", 0.0747, 0.1961, 0.8196], ["O", 0.9127, 0.6924, 0.7283], ["O", 0.6183, 0.1716, 0.7947], ["Y", 0.217, 0.1162, 0.8745], ["O", 0.1015, 0.2381, 0.9072], ["N", 0.6802, 0.9289, 0.6809], ["O", 0.169, 0.4923, 0.6705], ["O", 0.3589, 0.189, 0.9116], ["Y", 0.221, 0.7925, 0.8794], ["O", 0.4087, 0.5725, 0.8112], ["Sr", 0.5949, 0.2497, 0.8869], ["O", 0.2682, 0.8038, 0.8047], ["N", 0.4872, 0.1539, 0.6097], ["Sr", 0.5938, 0.0196, 0.6441], ["O", 0.3068, 0.385, 0.7289], ["O", 0.951, 0.4937, 0.9631], ["O", 0.6189, 0.9054, 0.8458], ["O", 0.3508, 0.9139, 0.6682], ["O", 0.0344, 0.7397, 0.8544], ["O", 0.1367, 0.3169, 0.62], ["Y", 0.9, 0.0252, 0.6432], ["Y", 0.9778, 0.767, 0.6411], ["Y", 0.8151, 0.6079, 0.8665], ["Y", 0.8047, 0.3369, 0.8219], ["Y", 0.5015, 0.4381, 0.7035], ["N", 0.331, 0.0064, 0.8565], ["Y", 0.7378, 0.9558, 0.7599], ["O", 0.396, 0.8509, 0.9153], ["Y", 0.5037, 0.0084, 0.8281], ["O", 0.4978, 0.0453, 0.9621], ["Y", 0.9812, 0.6595, 0.9349], ["O", 0.2646, 0.7106, 0.7183], ["O", 0.112, 0.8786, 0.9113], ["O", 0.6905, 0.8708, 0.6194], ["Y", 0.3, 0.995, 0.9385], ["Y", 0.2925, 0.6483, 0.9376], ["O", 0.1213, 0.9703, 0.6748], ["N", 0.9103, 0.0138, 0.7296], ["Y", 0.3091, 0.4272, 0.6483], ["Y", 0.1886, 0.8571, 0.7038], ["Y", 0.5232, 0.7336, 0.8751], ["Sr", 0.0879, 0.6645, 0.7629], ["Y", 0.2906, 0.0588, 0.6456], ["O", 0.1172, 0.5787, 0.9105], ["O", 0.4653, 0.6029, 0.6798], ["Y", 0.6254, 0.9814, 0.9356], ["O", 0.8543, 0.467, 0.7826], ["N", 0.2152, 0.0257, 0.7336], ["Y", 0.497, 0.7848, 0.7056], ["O", 0.5828, 0.7911, 0.9616], ["O", 0.7396, 0.1632, 0.9075], ["Y", 0.4188, 0.544, 0.7662], ["O", 0.6697, 0.0741, 0.7378], ["O", 0.8292, 0.1647, 0.6201], ["N", 0.1787, 0.0817, 0.9657], ["O", 0.3759, 0.5425, 0.9114], ["Y", 0.1646, 0.1476, 0.7028], ["O", 0.6933, 0.5521, 0.6787], ["O", 0.6878, 0.1667, 0.851], ["Y", 0.2952, 0.3259, 0.9352], ["Y", 0.8121, 0.8069, 0.7072], ["Y", 0.0429, 0.9854, 0.7649], ["Y", 0.2263, 0.5886, 0.8155], ["Y", 0.1617, 0.4772, 0.7187], ["O", 0.0055, 0.1914, 0.6749], ["Y", 0.2211, 0.6915, 0.6482], ["O", 0.1868, 0.412, 0.9623], ["O", 0.1899, 0.8438, 0.6198], ["O", 0.5459, 0.4578, 0.785], ["Y", 0.633, 0.692, 0.6463], ["Y", 0.7941, 0.0737, 0.8722], ["O", 0.829, 0.1111, 0.9609], ["Sr", 0.7999, 0.85, 0.8251], ["O", 0.8459, 0.8262, 0.6625], ["O", 0.2998, 0.6549, 0.8604], ["N", 0.639, 0.6416, 0.8572], ["O", 0.7924, 0.5513, 0.9091], ["Sr", 0.4036, 0.1912, 0.7691], ["O", 0.2884, 0.3233, 0.855], ["O", 0.7869, 0.6332, 0.619], ["Y", 0.1812, 0.4298, 0.8758], ["O", 0.6873, 0.4146, 0.8453], ["O", 0.7794, 0.3075, 0.6685], ["Y", 0.7454, 0.2895, 0.7536]]}, "definitions": "The barrier for holes is the channel's valence edge less the insulator's, and that for electrons is the insulator's conduction edge less the channel's. By our own rule, the glass's valence edge passes over one filled level for every 20 anions, which in oxides usually puts it 0.2 to 0.7 eV under the highest, and with nitrogen can put it further. Its conduction edge passes over up to as many empty levels that are spread over fewer than ten atoms.", "run_times": ["r²SCAN and HSE06 on the channel's crystal (4 atoms): 11 s on 16 vCPUs (Intel Xeon).", "melt, quench and vibrations of the glass with PET-MAD, 6 runs (100 atoms): 846 to 2,064 s each on 4 vCPUs (AMD EPYC, Intel Xeon).", "r²SCAN relaxation of the glass in the DFT code, 6 runs (100 atoms): 187 to 1,008 s each on 16 vCPUs (Intel Xeon).", "levels of the glass in the DFT code, once with HSE06 and twice with dielectric-dependent PBE0, 6 runs (100 atoms): 358 to 815 s each on 16 vCPUs (Intel Xeon).", "melt and quench of the insulator on the channel with PET-MAD, 10 runs (281 atoms): 1,152 to 2,495 s each on 16 vCPUs (AMD EPYC, Intel Xeon).", "r²SCAN relaxation of the stack in the DFT code, 10 runs (371 atoms): 714 to 1,581 s each on 16 vCPUs (Intel Xeon)."]}